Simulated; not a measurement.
{"formula": "TiV4S8", "space_group": "P6_3/mmc", "property": "relaxed structure and formation energy", "method": {"name": "r²SCAN", "program": "dft", "known_error": "On magnetic metals in our tests, it missed measured formation enthalpies by 0.08 eV per atom and volumes by 2% on average. Its competing phases and elements may have used one too. Put on one zero, their energies agreed within 0.13 meV per atom in nine of ten, but about one magnetic run in fifty ended in another state."}, "notes": ["A learned potential took the relaxation's first steps, and DFT finished it. No distortion of lower symmetry was looked for, except any that an order of spins or orbitals brings, so the crystal may be unstable against one.", "The hull is built from a list of measured and predicted phases of these elements, in the same method. Most of those were relaxed by a learned potential and then loosely by DFT, which in a few left the potential's cell as it was.", "In our tests the cohesive energies of 22 transition metals missed by 0.4 eV per atom on average, and a compound carries its elements' errors in proportion.", "The states at the Fermi level are averaged over about 0.1 eV.", "A label such as V1 counts that element's sites, in the structure's order.", "The formation energy is relative to ω-Ti (lower in r²SCAN than its usual form), bcc V and orthorhombic S₈.", "Our list of phases has no other structure of this formula, so none was compared.", "Without a U, r²SCAN can turn an insulating sulfide or selenide with moments into a metal, as r²SCAN did GaV₄S₈ in our tests, though most such metals had no gap in HSE06 either."], "caution": "Some of these results are doubtful; see the notes after them.", "values": {"formation_energy_eV_per_atom": -1.221, "energy_above_hull_meV_per_atom": 76, "cohesive_energy_eV_per_atom": 4.84, "band_gap_eV": 0.0, "states_at_fermi_level_per_eV_per_atom": 0.26, "unenhanced_sommerfeld_coefficient_mJ_per_K2_per_mol_of_atoms": 0.62, "density_g_per_cm3": 3.9, "volume_Å3_per_atom": 16.62, "magnetic_order": "ferrimagnetic", "kind_of_order_is_decided_in_this_method": false, "net_moment_μB_per_formula_unit": 0.25, "dimensions_of_bonding": 3, "is_polar": false, "nearest_neighbours_Å": {"V–S": 2.32, "Ti–S": 2.43}, "neighbours": {"Ti": "6 S at 2.43 Å and 2 V at 3.02 Å [TiS₆ octahedron, angles 83 to 97°]", "V1": "6 S at 2.36 Å, 2 Ti at 3.02 Å and 6 V at 3.22 Å [VS₆ trigonal prism]", "V2": "6 S (2 at 2.32 and 4 at 2.39 Å) and 4 V (2 at 3.08 and 2 at 3.22 Å) [VS₆ trigonal prism]", "S1": "3 V at 2.32 Å", "S2": "3 V (1 at 2.36 and 2 at 2.39 Å) and 1 Ti at 2.43 Å"}, "lowest_mixture_of_other_formulas": [{"formula": "V5S8", "space_group": "C2/m", "share_of_atoms": 0.5, "formation_energy_eV_per_atom": -1.2, "structure_is_from": "the Materials Project"}, {"formula": "V3S4", "space_group": "C2/m", "share_of_atoms": 0.269, "formation_energy_eV_per_atom": -1.304, "structure_is_from": "the Materials Project"}, {"formula": "TiS2", "space_group": "P-3m1", "share_of_atoms": 0.231, "formation_energy_eV_per_atom": -1.498, "structure_is_from": "the Materials Project"}], "energy_above_that_mixture_meV_per_atom": 76}, "structure": {"cell": {"a": 6.432, "c": 12.065}, "sites": [["Ti", "2a", 0, 0, 0], ["V", "2b", 0, 0, 0.25], ["V", "6h", 0.4929, 0.9858, 0.25], ["S", "4f", "1/3", "2/3", 0.1263], ["S", "12k", 0.1671, 0.3342, 0.6292]], "relaxed_in": "r²SCAN", "before_relaxation": {"source": "a guess, made by putting other elements into another crystal's structure, and relaxing or resizing it with learned potentials", "space_group": "P6_3/mmc", "cell": {"a": 6.416, "c": 12.104}, "sites": [["Ti", "2a", 0, 0, 0], ["V", "2b", 0, 0, 0.25], ["V", "6h", 0.4922, 0.9844, 0.25], ["S", "4f", "1/3", "2/3", 0.1266], ["S", "12k", 0.1678, 0.3356, 0.6293]]}}, "notes_on_the_results": {"notes": ["Another order lies about as low in the rougher runs, and the net moment is small, so the kind of order isn't decided.", "Through its 6 S, Ti shares faces with 2 V, and corners with 12 V. Through its 6 S, V1 shares faces with 2 Ti, and edges with 6 V. Through its 6 S, V2 shares edges with 6 V, and corners with 4 Ti.", "The relaxed crystal is itself among the listed phases, one built by analogy with a form of TiNb₄S₈.", "DFT often gives a metal weak moments that the real one lacks, so this one's may not be real.", "In its magnetic order, a distortion shifts atoms by up to 0.02 Å, which is averaged out in the structure that is given. Before that averaging, half of Ti has 6 S (2 at 2.43, 3 at 2.44 and 1 at 2.46 Å) and half has 6 S at 2.42 Å."]}, "run_times": {"relaxation_and_ground_state": ["The learned potential PET-OMat, first guess at the structure, which DFT may not use (26 atoms): 8 s on 4 vCPUs (Intel Xeon).", "r²SCAN single point, 2 runs (26 atoms): 17 s (144 k-points, light settings) and 30 s (32 k-points, spin-polarised) on 4 vCPUs (AMD EPYC).", "r²SCAN single point, 24 runs (spin-polarised): from 17 s (26 atoms, 75 k-points, light settings) to 2.9 min (26 atoms, 144 k-points, light settings) on 16 vCPUs (AMD EPYC), summing to 26 min.", "r²SCAN relaxation (26 atoms, 144 k-points, spin-polarised, 6 steps): 3.5 min on 16 vCPUs (AMD EPYC).", "r²SCAN single point, 58 runs (26 atoms, spin-polarised): from 19 s (75 k-points, light settings) to 9.8 min (144 k-points, light settings) on 16 vCPUs, summing to 3.9 h.", "r²SCAN single point (26 atoms, 144 k-points, spin-polarised, light settings): 11 min on 32 vCPUs (AMD EPYC).", "r²SCAN relaxation, 4 runs (26 atoms, 108 k-points, spin-polarised): from 1.9 min to 2.5 min (both of those: 5 steps) on 16 vCPUs (AMD EPYC), summing to 8.8 min.", "r²SCAN single point with band energies (26 atoms, 243 k-points, bands at 164 k-points, spin-polarised): 3.8 min on 16 vCPUs (AMD EPYC).", "Together these used 79 vCPU-hours."]}}